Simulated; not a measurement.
{"material": "amorphous SiO₂/largely crystalline HfO₂ with an oxide layer of 75% Ba and 25% Dy", "family": "dipole layers between amorphous silica and largely crystalline hafnia", "design": {"dopant": "Ba", "codopant": "Dy", "share": 25}, "added_cations_1e14_per_cm2": {"Ba": 5.44, "Dy": 1.81}, "method": "Learned potentials made this structure. NEP89 quenched the two films, and PET-MAD relaxed them, and then, with every mass set to 25 u, melted the middle of the stack at 5000 K, held it at 3200 K for 4.5 ps, cooled it to 1400 K in 9 ps and then to 100 K, and relaxed it. r²SCAN in our DFT code at 500 eV (PAW, Γ point, dipole correction) then relaxed it for up to 12 steps, towards 0.12 eV/Å. Atoms tagged 0 stayed where the potentials put them, and those tagged 2 moved as one body. The undoped stacks' and crystalline oxides' values were calculated beforehand in our DFT code, with the same PAW files. A threshold shift is the vacuum step of a blank, which is the same stack with a layer of HfO₂, less this stack's. The learned potential is poor for open 4f shells, so it melted Y in place of Dy, and only the DFT relaxation tells the two apart. There Dy is trivalent, with its 4f electrons held in the core, so their levels are left out of the gap.", "check_against_measurements": "This method missed its check: for six elements, differences between mean shifts were 0.32 V off, where 0.25 was allowed and predicting no change gives 0.44. That supports a large change's direction, and not its size. The other quantities are unchecked. No measured shift was compared for Ba. Measured with Dy alone, in other stacks: about −0.25 V from a 1 nm cap, of which an unknown share reached the interface (Van Elshocht et al., Journal of Vacuum Science and Technology B 27, 209, 2009).", "limits": "There is no silicon channel, gate metal or fixed charge, and the layer was put at the interface by hand. The potentials have no explicit long-range electrostatics. PET-MAD's energies favour large dipoles more than r²SCAN's do, so it probably exaggerates differences between layers. The slab's free faces can set its gap. The melt's height is fixed by an assumed volume for each oxide, which the added thickness mostly repeats.", "note": "This is one small glass. Its step scatters from glass to glass by 0.6 to 1.2 V, depending on the layer, so only the mean of many is a prediction. A state's shares are as our DFT code divides it among the atoms, and another division would give other shares.", "caution": "Some of these results are doubtful; see the notes after them.", "zero_of_the_shifts": "The blank only adds HfO₂ to HfO₂, which should shift nothing, yet its vacuum step lies 0.26 ± 0.05 V from that of the stack with no layer, for an unknown cause. So the zero of these shifts is unsure by about that much, and those from the blank were mostly more negative than the measured ones.", "threshold_shift_of_all_cells_V": {"mean": -1.202, "standard_error": 0.08, "cells": 128, "mean_from_the_stack_with_no_layer": -0.937}, "r2SCAN": {"vacuum_step_hafnia_less_silica_eV": -0.081, "slab_gap_eV": 3.447, "highest_filled_state_shares": {"Si": 0.0, "O": 0.96, "Hf": 0.04, "Ba": 0.0, "Dy": 0.0}, "lowest_empty_state_shares": {"Si": 0.06, "O": 0.5, "Hf": 0.0, "Ba": 0.08, "Dy": 0.36}, "threshold_shift_V": -1.94, "largest_force_left_eV_per_angstrom": 1.022, "dopants": {"Ba": {"effective_coordination_number": 5.31, "oxygen_bond_angstrom": 2.707, "share_of_its_oxygens_on_Si": 0.5, "share_of_its_oxygens_on_Hf": 0.5}, "Dy": {"effective_coordination_number": 5.41, "oxygen_bond_angstrom": 2.277, "share_of_its_oxygens_on_Si": 0.64, "share_of_its_oxygens_on_Hf": 0.36}}, "Si_O_Si_bridges": 43, "oxygens_on_one_Si": 10, "O_O_bonds": 0}, "structure_from_the_learned_potentials": {"cell_angstrom": [10.5, 10.5, 30.0], "elements": "Si O O Si O O Si O O O O O O O O O O O Si Si O Si O O O O Si Si O O Si O O Si Si O Si O Si Si O O O O Si Si O O O O O O O Si Si O O O Si Si Si O O Si O O O Si O O O Si O Hf Hf O Hf O O O Hf O O Hf O O O O O O Hf Hf Hf O O O O Hf O Hf Hf O O Hf Hf O O Hf O Hf Hf O Hf O Hf O Hf O O O O O Hf O O Hf O O O Hf O O O O O O O O O O O Hf O Hf O O Ba O Ba O O O Ba O Dy Ba Dy O Ba O Ba", "tags": "11011001011100100110111101100100010001010000011110010010001101101000101011122212211221222112121122221112122112222112111122112212112121122122111211111111111111111", "positions_angstrom": [[5.18, 9.627, 11.16], [3.534, 6.627, 10.074], [6.627, 9.704, 5.623], [10.238, 2.215, 12.557], [7.668, 4.787, 10.316], [6.718, 4.893, 7.817], [4.509, 2.993, 8.53], [5.873, 2.963, 9.425], [7.6, 8.615, 7.914], [3.68, 1.924, 13.082], [5.48, 5.62, 11.682], [6.514, 9.737, 10.25], [5.556, 5.339, 5.479], [1.045, 4.351, 6.14], [3.947, 9.917, 10.158], [8.348, 3.036, 8.48], [1.243, 9.675, 5.754], [6.79, 3.566, 12.47], [2.108, 5.527, 13.149], [0.204, 8.68, 6.53], [5.033, 8.134, 11.71], [4.446, 0.63, 13.754], [3.566, 9.847, 14.094], [0.282, 8.49, 10.742], [4.457, 6.346, 7.599], [7.066, 3.723, 15.037], [4.304, 6.705, 11.51], [7.862, 9.688, 6.699], [9.864, 2.401, 6.443], [0.686, 6.104, 12.611], [4.021, 10.445, 8.639], [7.293, 3.114, 6.032], [2.915, 6.08, 5.506], [0.914, 2.17, 9.886], [3.371, 5.82, 8.662], [4.822, 3.277, 6.95], [7.117, 3.914, 9.06], [0.736, 0.583, 9.597], [1.555, 5.878, 6.396], [6.995, 5.03, 11.836], [3.652, 4.265, 9.079], [3.831, 10.454, 5.519], [1.917, 5.953, 7.977], [3.85, 1.557, 8.729], [6.113, 4.17, 6.478], [2.543, 2.746, 12.312], [8.056, 7.614, 10.322], [10.222, 3.851, 16.838], [5.392, 0.119, 12.421], [1.891, 1.73, 6.372], [5.171, 9.845, 7.658], [2.284, 2.253, 10.786], [8.015, 0.734, 7.188], [0.844, 2.901, 6.876], [7.605, 2.911, 13.751], [9.223, 9.119, 6.022], [2.683, 10.059, 7.804], [0.941, 3.118, 8.49], [0.012, 9.608, 9.598], [7.739, 8.927, 9.504], [2.395, 0.167, 6.317], [3.253, 6.702, 12.766], [5.127, 1.081, 15.14], [8.362, 2.306, 7.009], [2.797, 4.332, 12.243], [4.749, 7.971, 5.6], [0.517, 7.113, 6.138], [4.431, 6.442, 5.985], [8.929, 10.02, 9.723], [0.293, 8.938, 8.137], [10.29, 2.729, 10.955], [5.069, 9.499, 6.058], [2.095, 0.238, 20.421], [6.301, 1.921, 20.41], [8.835, 0.449, 18.852], [3.632, 9.125, 22.701], [4.749, 7.376, 22.99], [6.114, 0.373, 24.462], [10.239, 7.431, 20.833], [3.63, 5.63, 22.702], [4.747, 0.375, 22.987], [9.075, 5.625, 18.957], [3.32, 7.596, 17.133], [7.413, 9.119, 24.091], [3.632, 2.127, 22.7], [0.141, 3.956, 20.226], [8.882, 5.622, 22.702], [6.158, 2.119, 22.504], [8.557, 0.369, 24.513], [1.986, 7.981, 19.554], [1.43, 8.511, 17.241], [2.164, 9.123, 24.095], [0.548, 6.033, 19.612], [3.308, 3.877, 24.514], [2.648, 5.37, 19.376], [5.076, 3.579, 20.677], [8.557, 3.868, 24.512], [4.747, 3.878, 22.988], [8.562, 7.371, 24.519], [7.409, 2.118, 24.088], [3.576, 0.47, 19.107], [0.659, 8.434, 15.486], [5.175, 1.804, 18.675], [2.161, 2.125, 24.09], [3.768, 7.131, 19.101], [0.865, 3.876, 24.464], [8.884, 9.119, 22.701], [0.664, 9.209, 20.412], [7.14, 7.82, 19.289], [10.001, 7.371, 22.993], [9.997, 3.87, 22.988], [0.912, 9.114, 22.51], [7.412, 5.62, 24.091], [10.083, 0.453, 20.851], [6.06, 8.995, 20.396], [3.313, 7.378, 24.521], [0.935, 2.038, 20.295], [6.918, 6.871, 16.471], [7.672, 0.737, 17.319], [4.903, 0.379, 20.878], [6.16, 9.117, 22.506], [6.12, 7.371, 24.464], [4.076, 3.91, 18.941], [4.216, 3.568, 16.955], [6.115, 3.874, 24.462], [2.161, 5.626, 24.094], [10.387, 1.814, 18.586], [0.908, 2.119, 22.506], [7.3, 4.063, 17.806], [9.184, 3.665, 18.48], [6.159, 5.621, 22.506], [2.552, 10.374, 17.509], [0.91, 5.619, 22.508], [2.597, 2.452, 19.176], [10.119, 0.631, 12.648], [3.308, 0.377, 24.512], [8.881, 2.118, 22.698], [5.147, 5.709, 18.531], [0.87, 7.37, 24.469], [0.866, 0.375, 24.463], [8.114, 2.35, 19.698], [7.148, 6.134, 18.226], [4.731, 7.474, 20.864], [9.998, 0.37, 22.989], [0.609, 6.722, 17.767], [10.324, 9.48, 18.56], [5.351, 9.2, 16.393], [7.365, 0.027, 20.179], [4.749, 5.506, 15.479], [7.479, 1.341, 13.906], [4.672, 9.198, 18.888], [8.094, 5.97, 12.544], [1.749, 2.49, 16.314], [9.213, 3.19, 13.359], [9.64, 6.416, 11.056], [1.46, 9.038, 13.169], [6.311, 2.344, 16.597], [2.124, 5.184, 14.701], [8.061, 9.87, 12.76], [1.204, 2.565, 13.234], [9.925, 5.884, 15.416]]}, "structure_after_r2SCAN": {"cell_angstrom": [10.5, 10.5, 30.0], "elements": "Si O O Si O O Si O O O O O O O O O O O Si Si O Si O O O O Si Si O O Si O O Si Si O Si O Si Si O O O O Si Si O O O O O O O Si Si O O O Si Si Si O O Si O O O Si O O O Si O Hf Hf O Hf O O O Hf O O Hf O O O O O O Hf Hf Hf O O O O Hf O Hf Hf O O Hf Hf O O Hf O Hf Hf O Hf O Hf O Hf O O O O O Hf O O Hf O O O Hf O O O O O O O O O O O Hf O Hf O O Ba O Ba O O O Ba O Dy Ba Dy O Ba O Ba", "tags": "11011001011100100110111101100100010001010000011110010010001101101000101011122212211221222112121122221112122112222112111122112212112121122122111211111111111111111", "positions_angstrom": [[5.22, 9.7, 11.162], [3.569, 6.662, 10.052], [6.627, 9.704, 5.623], [10.203, 2.197, 12.533], [7.654, 4.856, 10.259], [6.718, 4.893, 7.817], [4.509, 2.993, 8.53], [5.87, 2.977, 9.429], [7.6, 8.615, 7.914], [3.789, 2.284, 12.845], [5.493, 5.675, 11.71], [6.49, 9.764, 10.182], [5.556, 5.339, 5.479], [1.045, 4.351, 6.14], [3.951, 9.927, 10.161], [8.348, 3.036, 8.48], [1.243, 9.675, 5.754], [6.843, 3.544, 12.318], [2.01, 5.65, 13.046], [0.204, 8.68, 6.53], [5.052, 8.205, 11.745], [4.376, 0.887, 13.498], [3.336, 10.231, 13.734], [0.246, 8.503, 10.688], [4.457, 6.346, 7.599], [7.13, 4.204, 14.792], [4.33, 6.781, 11.487], [7.862, 9.688, 6.699], [9.864, 2.401, 6.443], [0.623, 6.374, 12.644], [4.021, 10.445, 8.639], [7.293, 3.114, 6.032], [2.915, 6.08, 5.506], [0.887, 2.151, 9.85], [3.371, 5.82, 8.662], [4.822, 3.277, 6.95], [7.117, 3.914, 9.06], [0.74, 0.57, 9.564], [1.555, 5.878, 6.396], [7.016, 5.066, 11.782], [3.652, 4.265, 9.079], [3.831, 10.454, 5.519], [1.917, 5.953, 7.977], [3.85, 1.557, 8.729], [6.113, 4.17, 6.478], [2.494, 2.892, 12.158], [8.044, 7.634, 10.292], [9.939, 3.865, 16.485], [5.434, 0.247, 12.365], [1.891, 1.73, 6.372], [5.171, 9.845, 7.658], [2.273, 2.264, 10.688], [8.015, 0.734, 7.188], [0.844, 2.901, 6.876], [7.665, 3.171, 13.693], [9.223, 9.119, 6.022], [2.683, 10.059, 7.804], [0.941, 3.118, 8.49], [-0.025, 9.626, 9.565], [7.726, 8.961, 9.505], [2.395, 0.167, 6.317], [3.27, 6.732, 12.74], [4.988, 1.211, 14.938], [8.362, 2.306, 7.009], [2.437, 4.488, 11.968], [4.749, 7.971, 5.6], [0.517, 7.113, 6.138], [4.431, 6.442, 5.985], [8.912, 10.064, 9.651], [0.293, 8.938, 8.137], [10.253, 2.655, 10.92], [5.069, 9.499, 6.058], [1.919, 0.296, 20.002], [6.099, 1.974, 20.061], [8.676, 0.486, 18.618], [3.385, 9.178, 22.326], [4.503, 7.43, 22.615], [5.868, 0.427, 24.087], [10.074, 7.483, 20.457], [3.384, 5.684, 22.326], [4.5, 0.429, 22.612], [8.942, 5.709, 18.62], [3.033, 7.67, 16.744], [7.166, 9.172, 23.716], [3.385, 2.181, 22.324], [0.002, 4.021, 19.857], [8.636, 5.676, 22.327], [5.912, 2.173, 22.129], [8.31, 0.423, 24.137], [1.783, 8.038, 19.156], [1.165, 8.603, 16.928], [1.918, 9.177, 23.719], [0.386, 6.11, 19.254], [3.061, 3.931, 24.139], [2.493, 5.441, 18.97], [4.885, 3.65, 20.302], [8.31, 3.921, 24.136], [4.5, 3.932, 22.612], [8.315, 7.425, 24.143], [7.163, 2.172, 23.713], [3.425, 0.548, 18.713], [0.224, 8.726, 15.237], [5.03, 1.858, 18.303], [1.915, 2.179, 23.714], [3.58, 7.227, 18.718], [0.619, 3.929, 24.088], [8.637, 9.172, 22.326], [0.505, 9.258, 20.082], [7.044, 7.852, 19.111], [9.754, 7.424, 22.618], [9.75, 3.924, 22.613], [0.666, 9.168, 22.135], [7.165, 5.674, 23.716], [9.901, 0.498, 20.486], [5.858, 9.049, 20.033], [3.067, 7.431, 24.145], [0.793, 2.092, 19.935], [6.904, 7.132, 16.189], [7.581, 0.712, 17.029], [4.68, 0.446, 20.491], [5.914, 9.171, 22.131], [5.873, 7.425, 24.089], [3.953, 4.009, 18.538], [4.177, 3.646, 16.603], [5.869, 3.928, 24.087], [1.915, 5.68, 23.718], [10.21, 1.865, 18.271], [0.662, 2.173, 22.131], [7.118, 4.199, 17.554], [9.024, 3.742, 18.195], [5.913, 5.674, 22.13], [2.393, 10.426, 17.124], [0.663, 5.673, 22.133], [2.462, 2.538, 18.81], [9.902, 0.676, 12.825], [3.061, 0.43, 24.137], [8.634, 2.172, 22.323], [4.995, 5.862, 18.135], [0.624, 7.424, 24.094], [0.619, 0.429, 24.088], [7.901, 2.394, 19.292], [7.033, 6.288, 17.919], [4.482, 7.562, 20.479], [9.751, 0.423, 22.613], [0.405, 6.789, 17.388], [10.139, 9.534, 18.222], [4.817, 9.272, 15.888], [7.181, 0.099, 19.895], [4.771, 5.585, 15.187], [7.483, 1.733, 14.298], [4.523, 9.255, 18.466], [8.13, 5.973, 12.503], [1.642, 2.688, 15.986], [9.271, 3.32, 13.256], [9.639, 6.492, 11.008], [1.261, 9.235, 12.966], [6.26, 2.481, 16.278], [2.085, 5.139, 14.538], [8.283, 9.995, 14.363], [1.232, 2.485, 13.12], [9.586, 5.929, 15.121]]}, "notes_on_the_results": {"known_limit": "Where our DFT code holds a lanthanide's 4f shell in the core, it uses pslibrary's PAW files with an added f projector. That projector was set by agreement with VASP, so a repeat in VASP isn't wholly independent. "}, "run_times": ["melt and quench of 2 cells with the learned potential PET-MAD, 64 runs (161 atoms): 2,192 to 5,043 s each on 4 vCPUs (AMD EPYC, Intel Xeon).", "r²SCAN relaxation in our DFT code, 128 runs (161 atoms): 113 to 1,314 s each on 16 vCPUs (AMD EPYC, Intel Xeon).", "HSE06 single point in our DFT code, 4 runs (161 atoms): 537 to 1,134 s each on 16 vCPUs (AMD EPYC, Intel Xeon)."]}